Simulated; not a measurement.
{"step": "AlH2Br* → AlHBr* + H*", "face": "W(110)", "about": "Part of a network of reactions for the thermal atomic layer deposition of W on itself. The slab was cut from the crystal at rev-vdW-DF2's lattice (a = 3.172 Å), and is 6.7 Å thick, with its lowest 50% of atoms held. In rev-vdW-DF2's tests of this slab with Cl, CO and an adatom, a finer k-mesh than the energies' moved an energy of adsorption by up to 0.04 eV (2.1%), a wider cell (where the site was the same) by 0.010 eV (0.5%), and more held layers by 0.02 eV (0.8%), where the percentages are of those energies' mean size.", "method": "Plane-wave PAW DFT in our DFT code. rev-vdW-DF2 made the structures and vibrations, from starts that learned potentials proposed, and r²SCAN+rVV10, optB88-vdW and RPBE are single points on those structures. optB88-vdW is close kin to rev-vdW-DF2, so their agreement shows little, and RPBE has no dispersion, so it binds large fragments too weakly. A star marks what is adsorbed. Each fragment is alone in its cell on a clean face, where a film that grows is crowded and rough. Energies are electronic, with no zero-point energy unless they say so. The slab is W64, with its lowest 32 atoms held, in a cell of 1.14 nm² by 25 Å, with a dipole correction. Its k-mesh is 3×3 for structures and 3×3 for energies, which are extrapolated from a Gaussian smearing of 0.2 eV. Each energy had a search for lower electronic states. rev-vdW-DF2's also tested for a magnet, and the other methods have spin only where it found one. Wavenumbers are with the slab held still, so by the reduced mass the stretch of a bond to one of its atoms is too low, by up to about half where that atom is much the lighter. Reactants and products are each at their lowest found, and apart, from runs that aren't among those timed here. Free molecules and solids were relaxed in rev-vdW-DF2 too, in cells and meshes of their own, and each method has one cutoff for them and the slab. Atoms count as bonded within 1.22 times the sum of their covalent radii plus 0.1 Å, and hollows of different stacking aren't told apart.", "search": "The learned potential PET-MAD began 18 scans and 40 guesses with the bonds half made, and refined the lowest, which it also tried at 24 other places. Another learned potential climbed from 32 copies of the lowest tops. DFT tried 3 of the lowest paths, and a lower one may exist. Moves between sites and conformers are taken to be faster than the step. One calculator jumped between all these structures, which is the likely cause of any warning on its trajectory's energy.", "known_errors": ["Against 15 barriers of small molecules on Ru, Rh, Ir and NiAl, derived from measurements (three are those of functionals that match molecular beams, one of them RPBE), the mean absolute error was 0.41 eV (46% of the mean size) in rev-vdW-DF2, 0.50 (55%) in r²SCAN+rVV10, 0.35 (39%) in optB88-vdW and 0.16 (18%) in RPBE. On average rev-vdW-DF2 put the 7 from the gas 0.56 eV (77%) too low, the 5 splittings on the surface 0.29 eV (31%) too low and the 3 recombinations 0.28 eV (22%) too high. In rev-vdW-DF2, 29 differences between them of over 0.2 eV (0.87 on average) were 58% off, and 86% had the right sign. So rev-vdW-DF2 missed our pass mark (0.2 eV and 25%, with differences under 50% off and 85% right in sign). RPBE met it. Trends between faces are barely tested. No measured case had a halogen, a precursor or a large ligand, or was on Mo or a silicide.", "In all 26 whole reactions that were checked against tabulated enthalpies (of metal halides, carbonyls and RuO₄), all four methods put the way from the gaseous precursor to the film too far uphill, by a mean 1.6 to 1.9 eV a molecule (47% to 57% of the mean size). Their spread doesn't show this error, and how it's shared among the steps is unknown.", "A random 162 steps were searched again on PET-MAD alone, about three times as hard and from another seed. In rev-vdW-DF2 its top was over 0.1 eV lower (about 14% of a typical barrier) in 24, and that much higher in 11. Only 10 of the lower ones were converged saddles that lead to the products, and those were at most 0.5 eV lower.", "As a test of the program alone, VASP made r²SCAN+rVV10 single points on the same structures for 1099 steps of smaller fragments without spin. Its barriers differed from our DFT code's by a mean 0.004 eV (0.6% of their mean size), and by at most 0.03."], "outcome": "The top is a saddle that was converged on DFT's forces, with a negative curvature along its mode. DFT relaxations from its two sides gave the structures before and after it. Those could stop at 0.05 eV/Å, so either may be a shelf and no true minimum.", "top_above_the_reactants_eV": {"rev-vdW-DF2": 0.02, "r²SCAN+rVV10": 0.01, "optB88-vdW": 0.03, "RPBE": 0.03, "range": "0.02 eV, of values near zero (0.02 eV without RPBE)"}, "top_above_the_free_molecule_eV": {"rev-vdW-DF2": -3.39, "r²SCAN+rVV10": -3.88, "optB88-vdW": -3.26, "RPBE": -2.88, "range": "1.00 eV, 30% of their mean size (0.62 eV without RPBE)", "signs": "agree"}, "reaction_energy_eV": {"rev-vdW-DF2": -0.19, "r²SCAN+rVV10": -0.24, "optB88-vdW": -0.15, "RPBE": -0.19, "range": "0.09 eV, 47% of their mean size (0.09 eV without RPBE)", "signs": "agree"}, "rates": {"about": "By transition-state theory, at kT/h over the highest in free energy of the top and the two sides, with no tunnelling, diffusion or count of equivalent paths. Where two fragments meet, a constant is per site, and is to be multiplied by both coverages. The adsorbate's atoms vibrate harmonically on a rigid slab, with imaginary modes and those under 50 cm⁻¹ raised to that, which understates the entropy of what is loosely bound.", "°C": [200, 300, 400], "forward": {"rev-vdW-DF2_zero_point_change_to_the_top_eV": -0.04, "rev-vdW-DF2_prefactor_over_the_top_at_300_°C_per_s": "6.1e+12", "log10_rate_constant_per_s": {"rev-vdW-DF2": [12.9, 12.9, 12.9], "r²SCAN+rVV10": [13.0, 13.0, 13.0], "optB88-vdW": [12.8, 12.8, 12.8], "RPBE": [12.9, 12.9, 12.9], "range": [0.2, 0.2, 0.2], "range_without_RPBE": [0.2, 0.2, 0.2]}}, "backward": {"rev-vdW-DF2_zero_point_change_to_the_top_eV": -0.03, "rev-vdW-DF2_prefactor_over_the_top_at_300_°C_per_s": "5.6e+12", "log10_rate_constant_per_s": {"rev-vdW-DF2": [10.9, 11.2, 11.5], "r²SCAN+rVV10": [10.3, 10.8, 11.1], "optB88-vdW": [11.1, 11.4, 11.6], "RPBE": [10.8, 11.1, 11.4], "range": [0.8, 0.6, 0.5], "range_without_RPBE": [0.8, 0.6, 0.5]}}, "from_the_gas": {"about": "Of an ideal gas that is trapped at every collision, and then either leaves or takes this step, on 15 sites a nm².", "collisions_per_site_and_s_at_10_Pa": [7700.0, 7000.0, 6500.0], "log10_chance_per_collision": {"rev-vdW-DF2": [0.0, 0.0, 0.0], "r²SCAN+rVV10": [0.0, 0.0, 0.0], "optB88-vdW": [0.0, 0.0, 0.0], "RPBE": [0.0, 0.0, 0.0], "range": [0.0, 0.0, 0.0], "range_without_RPBE": [0.0, 0.0, 0.0]}}}, "in_rev-vdW-DF2": {"apart": {"AlH2Br*": "Al to 3 W; H to 1 W (×2)", "AlHBr*": "Al to 4 W; H to 1 W", "H*": "H to 3 W"}, "along_the_path": {"before": {"eV_against_the_top_on_the_structures_mesh": -0.02, "parting_Al1–H3_Å": 1.83, "bonded": "Al to 3 W; H to 1 W (×2)"}, "top": {"eV_against_the_top_on_the_structures_mesh": 0.0, "parting_Al1–H3_Å": 1.91, "bonded": "Al to 3 W; H to 1 W (×2)"}, "after": {"eV_against_the_top_on_the_structures_mesh": -0.11, "parting_Al1–H3_Å": 2.76, "bonded": "Al to 3 W; H to 3 W; H to 1 W"}}, "at_the_top": {"bonds_to_the_slab_Å": {"Al1–W(s)": [2.66, 2.67, 2.78], "H3–W(s)": [1.84], "H4–W(s)": [1.83]}, "own_bonds_Å": {"Al1–Br2": 2.26, "Al1–H3": 1.91, "Al1–H4": 1.82}, "bader_charge_e": -0.27, "bader_charges_e": {"Al1": 1.66, "Br2": -0.76, "H3": -0.57, "H4": -0.6}, "work_function_eV": {"clean": 5.02, "with_it": 5.33}, "d_band_centre_of_the_bonded_atoms_when_clean_eV": 0.0, "largest_move_of_a_slab_atom_Å": 0.06, "wavenumbers_cm-1": "215i 28 38 122 161 206 327 475 739 999 1503 1539", "structure_Å": "Al1 0.00 0.00 2.14; Br2 -0.14 -0.01 4.40; H3 0.29 -1.83 1.66; H4 1.63 0.74 1.82; W(s) 1.27 1.06 0.05; W(s) -0.58 -1.56 0.05; W(s) -1.50 1.03 0.04"}}, "notes": ["No barrier was sought between the gas and its adsorbed state."], "run_times": ["a search for a fragment's poses with the learned potential PET-MAD (68 atoms): 198 s on 16 vCPUs (Intel Xeon).", "a search for a step's saddles with the learned potential PET-MAD (68 atoms): 388 s on 16 vCPUs (Intel Xeon).", "rev-vdW-DF2 search for a saddle and its ends in our DFT code, with the learned potential PET-MAD choosing the steps, 2 runs (68 atoms): 1,418 to 2,925 s each on 16 vCPUs (Intel Xeon).", "rev-vdW-DF2 relaxation of a slab in our DFT code (64 atoms): 78 s on 16 vCPUs (Intel Xeon).", "rev-vdW-DF2 single point on a slab in our DFT code, with a search for lower electronic states, 3 runs (64 to 68 atoms): 122 to 608 s each on 16 vCPUs (AMD EPYC, Intel Xeon).", "r²SCAN+rVV10 single point on a slab in our DFT code, with a search for lower electronic states, 2 runs (64 to 68 atoms): 151 to 225 s each on 16 vCPUs (AMD EPYC, Intel Xeon).", "optB88-vdW single point on a slab in our DFT code, with a search for lower electronic states, 2 runs (64 to 68 atoms): 45 to 106 s each on 16 vCPUs (AMD EPYC, Intel Xeon).", "RPBE single point on a slab in our DFT code, with a search for lower electronic states, 2 runs (64 to 68 atoms): 29 to 91 s each on 16 vCPUs (AMD EPYC, Intel Xeon).", "searches for saddles and their ends with a learned potential, and not DFT (68 atoms): 13 s on one shared H100.", "rev-vdW-DF2 force constants of an adsorbate by finite differences in our DFT code (68 atoms): 932 s on 16 vCPUs (AMD EPYC)."]}